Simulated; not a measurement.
{"formula": "VNiRuGe", "space_group": "I-4m2", "property": "magnetocrystalline anisotropy and orbital moments", "method": {"name": "r²SCAN with spin–orbit coupling, in the projected form, by second variation, summed by tetrahedra", "program": "dft", "known_error": "On 20 ferromagnetic metals in our tests, given their measured structures and orders, it had the measured easy direction for 16 and the anisotropy constant within a factor of two for 10, but another order can reverse its sign. r²SCAN has no unique form for spins that can tilt. On 60 random magnets with small cells, in the DFT code but with smearing, older PAW data and coarser k-meshes, the spin–orbit part in its multicollinear form, which we trust less, differed from the projected form's by a median of 21%, and had the other sign for 6. In the projected form, second variation came within 10% of self-consistent runs for 56 of the 58 of those that had both."}, "notes": ["The anisotropy field is 2K/M, the magnetic hardness is √(K/μ₀M²), and the bound on the energy product is for a coercivity as large as that field.", "The anisotropy is for 0 K, and includes the dipolar energy. We haven't tested the orbital moments against measurements.", "The remaining notes are on the crystal's structure and ground state.", "r²SCAN can give a metal moments that are too large, or that the real one lacks, and can choose the wrong order."], "structure": {"cell": {"a": 3.803, "c": 7.029}, "sites": [["V", "2a", 0, 0, 0], ["Ni", "2c", 0, 0.5, 0.25], ["Ru", "2d", 0, 0.5, 0.75], ["Ge", "2b", 0, 0, 0.5]], "relaxed_in": "r²SCAN", "starting_structure": "a calculated one from the Alexandria database"}, "values": {"anisotropy_constant_MJ_per_m3": 0.19, "anisotropy_energy_meV_per_magnetic_atom": 0.059, "easy_axis": "c", "direction_is_clear_of_the_k_point_error": true, "anisotropy_field_T": 2.1, "magnetic_hardness_parameter": 2.2, "bound_on_the_energy_product_kJ_per_m3": 10, "spin_magnetisation_T": 0.22, "orbital_moments_μB": {"spins along c": {"V": 0.004, "Ni": 0.022, "Ru": 0.006}, "spins along a": {"V": -0.005, "Ni": 0.014, "Ru": 0.007}}}, "ground_state": {"method": "r²SCAN", "program": "dft", "energy_above_hull_meV_per_atom": 61, "magnetic_order": "ferromagnetic"}, "notes_on_the_results": {"notes": ["Spin–orbit coupling is added to the collinear state by second variation. In r²SCAN the spin moments within atomic spheres are V 0.67, Ni 0.29, Ru −0.03 μB.", "The easy axis is c. Spins at right angles to it, along a, cost 0.059 meV per magnetic atom more, so K = 0.187 MJ/m³, to within about 0.050 from the k-points and how they are summed.", "In meV per magnetic atom, the energy along a less that along c is made of +0.057 from spin–orbit coupling in second variation with smearing, +0.002 from removing the smearing and +0.001 from the dipolar fields between the atoms (without a sample's shape). Half the change in each element's spin–orbit energy is V −0.045, Ni +0.053, Ru +0.050, Ge −0.002. That splits what two elements cause together equally between them, and would add up to the first part if second order were exact.", "Orbital moments are means over a site's atoms, projected on orthogonalised (Löwdin) atomic orbitals, in second variation, and positive where parallel to the atom's spin.", "The dipolar part is summed over the spin density of the run without spin–orbit coupling. It leaves out each atom's field on itself, taking an atom to be all the points that lie nearest to it.", "In its projected form, r²SCAN sees the spin density only along the direction that is being tested, so a tilt of the spins away from that direction has no exchange field.", "The finest k-mesh has 6,912 points. The directions' energies are summed on it by tetrahedra, which have no smearing but converge more slowly with the k-mesh. The density, the spin and orbital moments and the elements' shares have a Gaussian smearing of 0.1 eV. The PAW data and the cutoff, of 528 eV, are the defaults of the DFT code."]}, "run_times": {"this_property": ["r²SCAN single point (4 atoms, 864 k-points, spin-polarised): 30 s on 4 vCPUs (Intel Xeon).", "NumPy and SciPy, dipolar sum over the spin density: 2 s on 4 vCPUs (Intel Xeon).", "r²SCAN single point with force-theorem magnetic anisotropy, continued from the converged state (4 atoms, 864 k-points, 6,912-point k-mesh for the non-self-consistent bands, spin-polarised): 3.9 min on 4 vCPUs (Intel Xeon).", "Together these used 18 vCPU-minutes."]}}